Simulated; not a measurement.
{"formula": "Ti2SbP", "space_group": "P6_3/mmc", "property": "phonon-limited electrical resistivity", "method": {"name": "Harmonic phonons and their coupling to the electrons by linear response in PBEsol, with spin–orbit coupling, and then the Boltzmann equation, whose result our own script scales to the converged plasma energy", "program": "dft", "known_error": "In our tests on 16 heavy metals it gave 0.6 to 1.3 times the measured resistivities, and typically 0.85 times."}, "notes": ["The mesh of phonons stands for a supercell 12 Å wide. The electrons' smearing of 0.4 eV, with which the phonons were calculated, can hide a weak charge-density wave. For the sums over the Fermi surface, the phonons and their coupling were interpolated onto a much denser mesh.", "The resistivity that is given without an axis is the inverse of the conductivity's mean over directions, the mean free path is a mean too, and the plasma energy a root mean square.", "In our tests on 19 superconductors, which were without spin–orbit coupling, λ in PBEsol missed the value inferred from experiment by a factor of 1.4 on average.", "It's in PBEsol since the DFT code's linear response in r²SCAN doesn't take spin–orbit coupling."], "caution": "Some of these results are doubtful; see the notes after them.", "structure": {"cell": {"a": 3.64, "c": 12.566}, "sites": [["Ti", "4f", "1/3", "2/3", 0.6006], ["Sb", "2c", "1/3", "2/3", 0.25], ["P", "2a", 0, 0, 0]], "relaxed_in": "r²SCAN", "starting_structure": "a calculated one from the Materials Project"}, "values": {"resistivity_300K_microohm_cm": 31, "resistivity_by_axis_300K_microohm_cm": {"a": 34, "c": 28}, "resistivity_rise_300K_percent_per_K": 0.4, "resistivity_77K_microohm_cm": 2.9, "resistivity_of_8nm_wire_along_best_of_three_axes_300K_microohm_cm": null, "current_weighted_mean_free_path_300K_nm": 12, "drude_lifetime_300K_fs": 34, "electronic_thermal_conductivity_by_wiedemann_franz_300K_W_per_m_K": 23, "plasma_energy_eV": 2.1, "plasma_energy_by_axis_eV": {"a": 2.2, "c": 2.0}, "root_mean_square_fermi_speed_1e6_m_per_s": 0.32, "states_of_both_spins_at_fermi_level_per_eV_per_atom": 0.3, "electron_phonon_coupling_lambda": 0.13, "transport_electron_phonon_coupling": 0.15, "phonon_energy_below_which_half_of_the_transport_coupling_lies_meV": 29, "phonon_energy_below_which_half_of_the_resistivity_at_77K_lies_meV": 21}, "ground_state": {"method": "r²SCAN", "program": "dft", "energy_above_hull_meV_per_atom": 0, "magnetic_order": "none"}, "notes_on_the_results": {"notes": ["The values aren't for the structure given, but for the one to which it relaxes again in PBEsol without spin–orbit coupling, where its volume is 3.1% smaller.", "The density of states is averaged over much less than 0.1 eV, and a mean over that range differs from it.", "In μΩ cm, the resistivity is 1207 times the transport coupling, λ_tr, over the square of the plasma energy in eV, times 0.90 for how fully 300 K excites the phonons, and times 0.90 for the rest: the current favours the states that scatter least, and the bands change within kT of the Fermi level. The rise with temperature and the value at 77 K are by Ziman's formula, which at 77 K lay 10 to 80% above the full Boltzmann equation in our tests.", "A square wire 8 nm wide along c, the best of three directions at right angles, would have 65.1 μΩ cm, if its walls scatter every electron diffusely. That isn't converged, so it isn't among the values.", "The mean free path isn't scaled to the converged plasma energy, and its convergence with the mesh for the Fermi surface wasn't checked. With an eighth of the points on the mesh for the Fermi surface, the resistivity comes out 6% higher, and changes by up to 13% along single directions, and the wire's differs by 54%. That is usually mostly the coarser mesh's own error, and no error bar. The full mesh's density of states is within 3% of the converged one. The phonons' own mesh wasn't refined. At q = (0, 0, 0.5) and q = (0.5, 0, 0.5) in the reciprocal axes of the cell that is given, where a distortion would double the primitive cell, the phonons are merely interpolated, so an instability there could be missed."]}, "run_times": {"this_property": ["PBEsol single point, 2 runs (8 atoms): 5 s (98 k-points) and 12 s (784 k-points) on 4 vCPUs (AMD EPYC).", "PBEsol relaxation (8 atoms, 300 k-points, 5 steps): 12 s on 4 vCPUs (AMD EPYC).", "PBEsol+SOC DFPT electron–phonon coupling with its ground state, Boltzmann resistivity and Eliashberg equations (8 atoms, 432 k-points, 16-point q-mesh, 8,192-point fine k- and q-mesh): 2.3 h on 60 vCPUs (Intel Xeon).", "Together these used 138 vCPU-hours."]}}